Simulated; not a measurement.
{"formula": "Ti5Al2C2N", "space_group": "R-3m", "property": "electric field gradients and quadrupole couplings", "method": {"name": "r²SCAN", "program": "dft", "known_error": "In our tests on 74 crystals, 83 quadrupole couplings of various elements lay typically 10% from the measured ones, and within 25% four times in five, though small ones can be far off."}, "notes": ["The gradients are for atoms at rest. Vzz is the tensor's principal value of largest size. A coupling is the size of eQVzz/h, for the isotope's tabulated quadrupole moment Q (Stone, IAEA, INDC(NDS)-0833, 2021). A site's number counts its element's sites in the structure's order."], "structure": {"cell": {"a": 3.043, "c": 48.107}, "sites": [["Ti", "3a", 0, 0, 0], ["Ti", "6c", 0, 0, 0.1901], ["Ti", "6c", 0, 0, 0.2838], ["Al", "6c", 0, 0, 0.0968], ["C", "6c", 0, 0, 0.3602], ["N", "3b", 0, 0, 0.5]], "relaxed_in": "r²SCAN", "starting_structure": "a calculated one, made by putting other elements into a structure from the Materials Project or the Crystallography Open Database and relaxing it with the learned potential PET-OMat"}, "values": {"sites": {"Ti1": {"Vzz_1e21_V_per_m2": -0.22, "asymmetry": 0.0, "isotope": "49Ti", "quadrupole_coupling_size_MHz": 1.33, "highest_NQR_line_MHz": 0.286}, "Ti2": {"Vzz_1e21_V_per_m2": 1.24, "asymmetry": 0.0, "isotope": "49Ti", "quadrupole_coupling_size_MHz": 7.42, "highest_NQR_line_MHz": 1.59}, "Ti3": {"Vzz_1e21_V_per_m2": 3.11, "asymmetry": 0.0, "isotope": "49Ti", "quadrupole_coupling_size_MHz": 18.6, "highest_NQR_line_MHz": 3.98}, "Al": {"Vzz_1e21_V_per_m2": -4.31, "asymmetry": 0.0, "Vzz_axis": "along c", "isotope": "27Al", "quadrupole_coupling_size_MHz": 15.3, "highest_NQR_line_MHz": 4.58}, "C": {"Vzz_1e21_V_per_m2": 0.5, "asymmetry": 0.0}, "N": {"Vzz_1e21_V_per_m2": -0.13, "asymmetry": 0.0, "isotope": "14N", "quadrupole_coupling_size_MHz": 0.066, "highest_NQR_line_MHz": 0.05}}}, "ground_state": {"method": "r²SCAN", "program": "dft", "energy_above_hull_meV_per_atom": 7, "magnetic_order": "none"}, "notes_on_the_results": {"notes": ["By Löwdin's projections, Al's p orbital along the axis of Vzz holds 1.06 electrons, and the two across it 0.69 each on average. These counts move charge from anions to cations, so they compare only between sites with like neighbours, and to about 0.03 electron. In our tests such counts followed large changes of a gradient, but not always those of about 10%.", "At Ti1, Ti2, Ti3, C and N, a coarser mesh of k-points may change the gradient by up to a quarter, or by 0.04 × 10²¹ V/m² where it is small."]}, "run_times": {"this_property": ["r²SCAN single point with electric field gradients, 2 runs (10 atoms): 8 s (1,728 k-points) and 10 s (3,136 k-points) on 16 vCPUs (AMD EPYC).", "r²SCAN single point (10 atoms, 676 k-points): 18 s on 4 vCPUs (AMD EPYC).", "Together these used 6.0 vCPU-minutes."]}}